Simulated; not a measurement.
{"formula": "Na2MnTiSe4", "space_group": "P2/m", "property": "relaxed structure and formation energy", "method": {"name": "r²SCAN", "program": "dft", "known_error": "On magnetic metals in our tests, it missed measured formation enthalpies by 0.08 eV per atom and volumes by 2% on average. Its competing phases and elements may have used any of our builds. Put on one zero, their energies agreed within 0.13 meV per atom in nine of ten, but about one magnetic run in fifty ended in another state."}, "notes": ["A learned potential took the relaxation's first steps, and DFT finished it. No distortion of lower symmetry was looked for, except any that an order of spins or orbitals brings, so the crystal may be unstable against one.", "The hull is built from a list of measured and predicted phases of these elements, in the same method. Most of those were relaxed by a learned potential and then loosely by DFT, which in a few left the potential's cell as it was.", "In our tests the cohesive energies of 22 transition metals missed by 0.4 eV per atom on average, and a compound carries its elements' errors in proportion.", "The states at the Fermi level are averaged over about 0.1 eV.", "A label such as Na1 counts that element's sites, in the structure's order.", "Our list of phases has no other structure of this formula, so none was compared.", "Without a U, r²SCAN can turn an insulating sulfide or selenide with moments into a metal, as r²SCAN did GaV₄S₈ in our tests, though most such metals had no gap in HSE06 either.", "r²SCAN can give a metal moments that are too large, or that the real one lacks, and can choose the wrong order."], "caution": "Some of these results are doubtful; see the notes after them.", "values": {"formation_energy_eV_per_atom": -1.242, "energy_above_hull_meV_per_atom": 5, "cohesive_energy_eV_per_atom": 3.76, "band_gap_eV": 0.0, "states_at_fermi_level_per_eV_per_atom": 0.17, "unenhanced_sommerfeld_coefficient_mJ_per_K2_per_mol_of_atoms": 0.4, "density_g_per_cm3": 4.46, "volume_Å3_per_atom": 21.64, "magnetic_order": "ferromagnetic", "kind_of_order_is_decided_in_this_method": false, "net_moment_μB_per_formula_unit": 5.0, "dimensions_of_bonding": 3, "is_polar": false, "nearest_neighbours_Å": {"Ti–Se": 2.6, "Mn–Se": 2.63, "Na–Se": 2.91}, "neighbours": {"Na1": "6 Se (4 at 2.97 and 2 at 3.04 Å) [NaSe₆ octahedron, angles 79 to 101°]", "Na2": "6 Se (2 at 2.91 and 4 at 2.95 Å) [NaSe₆ octahedron, angles 79 to 101°]", "Mn": "6 Se (4 at 2.63 and 2 at 2.75 Å) [MnSe₆ octahedron, angles 85 to 95°]", "Ti": "6 Se (4 at 2.60 and 2 at 2.61 Å) [TiSe₆ octahedron]", "Se1": "1 Ti at 2.61 Å, 2 Mn at 2.63 Å and 3 Na (2 at 2.95 and 1 at 3.04 Å)", "Se2": "2 Ti at 2.60 Å, 1 Mn at 2.75 Å and 3 Na (1 at 2.91 and 2 at 2.97 Å)"}, "shortest_distances_of_other_pairs_Å": {"Na–Na": 3.77, "Mn–Mn": 3.77, "Ti–Ti": 3.77, "Mn–Ti": 3.86}, "lowest_mixture_of_other_formulas": [{"formula": "Na2Mn2Se3", "space_group": "C2/c", "share_of_atoms": 0.438, "formation_energy_eV_per_atom": -1.138, "structure_is_from": "the Materials Project"}, {"formula": "Na2TiSe3", "space_group": "C2/m", "share_of_atoms": 0.375, "formation_energy_eV_per_atom": -1.349, "structure_is_by_analogy": true}, {"formula": "TiSe2", "space_group": "P-3m1", "share_of_atoms": 0.188, "formation_energy_eV_per_atom": -1.298}], "energy_above_that_mixture_meV_per_atom": 5}, "structure": {"cell": {"a": 6.729, "b": 3.77, "c": 7.186, "beta": 108.21}, "sites": [["Na", "1a", 0, 0, 0], ["Na", "1e", 0.5, 0.5, 0], ["Mn", "1f", 0, 0.5, 0.5], ["Ti", "1g", 0.5, 0, 0.5], ["Se", "2m", 0.2426, 0, 0.7071], ["Se", "2n", 0.2746, 0.5, 0.2854]], "relaxed_in": "r²SCAN", "before_relaxation": {"source": "a calculated one from the Alexandria database", "space_group": "P2/m", "cell": {"a": 6.742, "b": 3.772, "c": 7.258, "beta": 108.06}, "sites": [["Na", "1a", 0, 0, 0], ["Na", "1e", 0.5, 0.5, 0], ["Mn", "1f", 0, 0.5, 0.5], ["Ti", "1g", 0.5, 0, 0.5], ["Se", "2m", 0.2375, 0, 0.7037], ["Se", "2n", 0.2727, 0.5, 0.2878]]}}, "notes_on_the_results": {"notes": ["Through its 6 Se, Na1 shares edges with 6 Na, 4 Mn and 2 Ti, and corners with 6 Ti. Through its 6 Se, Na2 shares edges with 6 Na, 2 Mn and 4 Ti, and corners with 6 Mn. Through its 6 Se, Mn shares edges with 6 Na, 2 Mn and 4 Ti, and corners with 6 Na. Through its 6 Se, Ti shares edges with 6 Na, 4 Mn and 2 Ti, and corners with 6 Na.", "The formation energy is relative to bcc Na, antiferromagnetic δ-Mn (lower in r²SCAN than its usual form), ω-Ti (lower in r²SCAN than its usual form) and trigonal Se.", "The relaxed crystal is itself among the listed phases, one from Alexandria.", "The magnetic order is undecided, since the lowest states are too close to rank with confidence.", "It has no gap, as the valence and conduction bands overlap, by at least 0.35 eV."]}, "run_times": {"relaxation_and_ground_state": ["The learned potential PET-OMat, first guess at the structure, which DFT may not use (8 atoms): 6 s on 4 vCPUs (AMD EPYC).", "r²SCAN single point (8 atoms, 54 k-points, spin-polarised): 21 s on 4 vCPUs (Intel Xeon).", "r²SCAN single point, 22 runs (spin-polarised): from 6 s (8 atoms, 294 k-points, light settings) to 55 s (32 atoms, 140 k-points) on 16 vCPUs, summing to 8.6 min.", "r²SCAN relaxation (8 atoms, 240 k-points, spin-polarised, 6 steps): 24 s on 16 vCPUs (Intel Xeon).", "r²SCAN single point with band energies, 3 runs (8 atoms, 560 k-points, spin-polarised): from 29 s (bands at 22 k-points) to 38 s (bands at 18 k-points) on 16 vCPUs (Intel Xeon), summing to 1.7 min.", "Together these used 2.9 vCPU-hours."]}}